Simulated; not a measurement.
{"formula": "Tl3AsS4", "space_group": "Pnma", "property": "the gap and the moments in a hybrid functional", "method": {"name": "a hybrid functional, starting from the crystal as relaxed in r²SCAN+rVV10", "program": "dft", "settings": {"hybrid": "r2SCAN0"}, "run_in": "r²SCAN0", "as_run": ["The DFT code calculated the crystal as relaxed in r²SCAN+rVV10, with no atom moved, in r²SCAN0, which has 25% exact exchange at every range, with the rest of exchange and correlation from r²SCAN."], "in_general": "Bands and any moments are made self-consistent in the hybrid from the ground state's magnetic order, with atoms held and without spin–orbit coupling. The less a crystal screens, the more exact exchange it needs. In our tests against 125 nonmagnetic solids' measured gaps, HSE06 was mostly nearer where PBE0 gave under 5 eV, which averaged 0.5 too wide. PBE0 was nearer above. Beyond 6.5 eV both fell short. The DFT code gives the levels and the moments, and our own scripts find the band edges among them.", "caveats": ["Spin–orbit coupling, which is left out, may narrow this gap. In our tests on 202 insulators with thallium, pooled over methods from PBE and r²SCAN to hybrids and G₀W₀, it took 0.15 eV off the gap in the median, and up to 1.0."]}, "notes": ["The DFT code calculated the crystal as relaxed in r²SCAN+rVV10, with no atom moved, in r²SCAN0, which has 25% exact exchange at every range, with the rest of exchange and correlation from r²SCAN."], "values": {"band_gap_by_r²SCAN0_in_eV": 3.04}, "structure": {"cell": {"a": 8.889, "b": 10.781, "c": 9.083}, "sites": [["Tl", "4c", 0.1121, 0.25, 0.1098], ["Tl", "8d", 0.0633, 0.5485, 0.3045], ["As", "4c", 0.2187, 0.25, 0.5271], ["S", "4c", 0.1936, 0.25, 0.7674], ["S", "4c", 0.494, 0.25, 0.0674], ["S", "8d", 0.1565, 0.5854, 0.9644]], "relaxed_in": "r²SCAN+rVV10", "starting_structure": "a measured one from the Crystallography Open Database"}, "notes_on_the_results": {"notes": ["Band gap (r²SCAN0): 3.04 eV, indirect, from the zone-boundary point k = (0, 0, 0.5) to a point near k = (0, 0, 0.17). At their nearest, the two edges' k-points lie 0.23 Å⁻¹ apart. The least direct gap is 3.08 eV, at a point near k = (0, 0, 0.22). Spin–orbit coupling, which is left out, may narrow this gap. In our tests on 202 insulators with thallium, pooled over methods from PBE and r²SCAN to hybrids and G₀W₀, it took 0.15 eV off the gap in the median, and up to 1.0. r²SCAN+rVV10's own gap is 1.69 eV, and its least direct gap is 1.73 eV. Here k is in the reciprocal axes of the conventional cell."]}, "run_times": {"this_calculation": ["r²SCAN0 single point with band energies (32 atoms, 12 k-points, bands at 8 k-points): 4.1 min on 32 vCPUs (Intel Xeon)."]}}